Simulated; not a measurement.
{"formula": "Sc4Rh2InGa", "space_group": "R-3m", "property": "Bader charges", "method": {"name": "r²SCAN, with Bader's analysis of the density", "program": "our DFT code", "known_error": "In our tests on over 100 crystals, our DFT code's and VASP's mean charges of an element differed by 0.01 e in the median, and by about 0.3 e at most, in perchlorates, where our DFT code's match a calculation with all the electrons."}, "notes": ["A Bader charge is not an oxidation state: in a salt it's usually smaller, and in an alloy it also counts how the atoms share the space.", "Our own script averages the atoms' charges, and gives any maximum of the density on a bond between two like atoms of a non-metal or metalloid to those atoms.", "Electrons between the atoms, as in an electride, count as an atom's unless the density has a maximum there."], "structure": {"cell": {"a": 4.711, "c": 23.104}, "sites": [["Sc", "6c", 0, 0, 0.1284], ["Sc", "6c", 0, 0, 0.3787], ["Rh", "6c", 0, 0, 0.2513], ["In", "3a", 0, 0, 0], ["Ga", "3b", 0, 0, 0.5]], "relaxed_in": "r²SCAN", "starting_structure": "a calculated one from the Alexandria database"}, "values": {"mean_charges_e": {"Sc": 1.52, "Rh": -1.94, "In": -0.98, "Ga": -1.23}, "mean_basin_volumes_Å3": {"Sc": 11.2, "Rh": 27.4, "In": 25.3, "Ga": 23.2}}, "ground_state": {"method": "r²SCAN", "program": "our DFT code", "energy_above_hull_meV_per_atom": 102, "magnetic_order": "none"}, "run_times": {"this_property": ["Our DFT code, r²SCAN single point with Bader charges (8 atoms, 784 k-points): 24 s on 4 vCPUs (Intel Xeon)."]}}